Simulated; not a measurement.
{"material": "amorphous Al₀.₆Sc₀.₄O₁.₂₉N₀.₁₄ on monolayer WS₂", "family": "amorphous insulators on monolayer channels", "design": {"channel": "WS2", "host": "Al", "guest": "Sc", "share": 0.4, "nitrogen": 0.1}, "what": "one cell of amorphous Al₀.₆Sc₀.₄O₁.₂₉N₀.₁₄", "formula": "Al29Sc20N7O63", "method": "Quenched from the melt with the learned potential PET-MAD, which also gave the vibrations, and relaxed with its cell in r²SCAN (our DFT code). The gap with vibrations is from one snapshot, so its difference from the gap at rest is noisy. A gap is at Γ. It passes over one filled level for every 20 anions, and up to as many empty ones that are spread over fewer than ten atoms. Our DFT code is version 0.2.0, and VASP is version 6.6.1, in our patched build r10. PET-MAD gives forces in two ways, as the gradient of its energy and by a quicker direct prediction, which needn't agree with it. This cell was quenched with the gradient, and the glasses in the method's own check against measurements with the direct forces. The optical permittivity is from r²SCAN in VASP.", "check_against_measurements": {"summary": "This method failed its check, against 20 barriers for holes by photoemission on MoS₂ and WS₂ of one or more layers. A change of insulator was 1.31 eV off (root mean square), where 0.5 was allowed and predicting no change gives 1.28. The values were 1.0 eV off, and the worst, one each of TiO₂ and ZnO, 2.5 eV. Three changes of channel on silica were 0.95 eV off, against 0.57. Six conduction edges by internal photoemission were from 0.4 eV too low to 1.4 eV too high. These figures are from before hydrogen was tethered to the anions in the melt. The channel's gap, which the barrier for electrons subtracts, is unchecked, as are the density, the permittivity and the bonds.", "properties": {}}, "caveats": ["By our own rule, a cell is partly crystallised if its cations' strongest Bragg peak is over half a perfect crystal's. Glassy ones have 0.15 to 0.4 of it, and some lie between.", "The hybrid's gaps of these glasses can miss those of real films by about 2 eV either way. Silica's is 9.9 eV against a measured 8.9 (Afanas'ev and Stesmans, 2000)."], "quench_ps": 14.1, "partly_crystallised": false, "density_g_cm3": 3.294, "optical_permittivity_zz": 3.468, "gap_ev": {"r2scan": 4.274, "hse06": 5.275, "dielectric_dependent_pbe0": 6.355, "dielectric_dependent_pbe0_with_vibrations": 6.055}, "cations": {"Al": {"anions_around": 4.345, "median_bond_angstrom": 1.818}, "Sc": {"anions_around": 5.75, "median_bond_angstrom": 2.122}}, "largest_force_left_ev_angstrom": 0.019, "structure_from_learned_potential": {"lattice_angstrom": [[11.218, 0.0, 0.0], [0.0, 11.218, 0.0], [0.0, 0.0, 11.218]], "sites_fractional": [["O", 0.8451, 0.1302, 0.7351], ["O", 0.5105, 0.3849, 0.5771], ["Sc", 0.1752, 0.6377, 0.7726], ["O", 0.0413, 0.9613, 0.5791], ["Al", 0.2869, 0.0497, 0.8799], ["Al", 0.7996, 0.9968, 0.8027], ["Al", 0.2911, 0.0319, 0.6036], ["Al", 0.2788, 0.2416, 0.4144], ["O", 0.2522, 0.205, 0.26], ["Sc", 0.3244, 0.7285, 0.5627], ["O", 0.845, 0.7156, 0.9807], ["Al", 0.5984, 0.3375, 0.7059], ["Sc", 0.7972, 0.2012, 0.5721], ["O", 0.9428, 0.502, 0.5626], ["Al", 0.792, 0.3267, 0.3043], ["Sc", 0.71, 0.0005, 0.3391], ["Al", 0.2994, 0.4622, 0.5982], ["O", 0.4206, 0.8104, 0.0698], ["O", 0.9525, 0.7402, 0.4463], ["Al", 0.0359, 0.6292, 0.5295], ["O", 0.2809, 0.6566, 0.9272], ["Al", 0.9381, 0.2143, 0.8246], ["O", 0.8141, 0.5919, 0.7641], ["Al", 0.6698, 0.4913, 0.2278], ["O", 0.4554, 0.236, 0.1092], ["O", 0.0733, 0.1479, 0.8558], ["Al", 0.8027, 0.5083, 0.6291], ["Sc", 0.3202, 0.8695, 0.3396], ["O", 0.5668, 0.9916, 0.4632], ["O", 0.7118, 0.587, 0.5283], ["O", 0.0317, 0.619, 0.8899], ["O", 0.4266, 0.0876, 0.6522], ["O", 0.8963, 0.2821, 0.9578], ["Al", 0.1108, 0.8892, 0.7069], ["O", 0.399, 0.4427, 0.9699], ["O", 0.9817, 0.2282, 0.5361], ["O", 0.1618, 0.5568, 0.6003], ["O", 0.4382, 0.0097, 0.8825], ["O", 0.3176, 0.9103, 0.5099], ["Al", 0.7667, 0.0274, 0.0605], ["Sc", 0.949, 0.4546, 0.9083], ["Sc", 0.8709, 0.8833, 0.5392], ["Sc", 0.0692, 0.3728, 0.5935], ["Sc", 0.8017, 0.6695, 0.3762], ["N", 0.7276, 0.8279, 0.4126], ["O", 0.6926, 0.1659, 0.0174], ["O", 0.5823, 0.4998, 0.7593], ["O", 0.7415, 0.4518, 0.9409], ["Al", 0.5513, 0.3435, 0.4269], ["N", 0.6799, 0.8911, 0.0827], ["Sc", 0.1826, 0.2601, 0.0857], ["Al", 0.1709, 0.2899, 0.8344], ["Sc", 0.0037, 0.4568, 0.2399], ["O", 0.0578, 0.0666, 0.3389], ["O", 0.219, 0.0105, 0.7377], ["O", 0.0296, 0.889, 0.8437], ["O", 0.9392, 0.5022, 0.0821], ["O", 0.6208, 0.1775, 0.638], ["Al", 0.4235, 0.2866, 0.955], ["Al", 0.9761, 0.6542, 0.0534], ["O", 0.8271, 0.048, 0.4728], ["Sc", 0.5402, 0.571, 0.5795], ["O", 0.3576, 0.572, 0.707], ["Al", 0.966, 0.1328, 0.2259], ["O", 0.813, 0.4865, 0.3088], ["O", 0.211, 0.1346, 0.5111], ["O", 0.8271, 0.066, 0.2037], ["O", 0.561, 0.4702, 0.3373], ["O", 0.0062, 0.3458, 0.7632], ["Sc", 0.4365, 0.5793, 0.8657], ["O", 0.1699, 0.8831, 0.2244], ["N", 0.122, 0.6733, 0.1215], ["O", 0.4787, 0.7878, 0.3392], ["Al", 0.7631, 0.7553, 0.1103], ["Al", 0.6068, 0.2099, 0.1403], ["O", 0.6471, 0.9957, 0.8283], ["O", 0.2355, 0.7862, 0.7046], ["Al", 0.5722, 0.8337, 0.4629], ["O", 0.3748, 0.5587, 0.4867], ["O", 0.5853, 0.6846, 0.9069], ["N", 0.4431, 0.2176, 0.409], ["O", 0.8772, 0.0166, 0.9464], ["O", 0.5294, 0.2549, 0.8336], ["Al", 0.1801, 0.0461, 0.2252], ["Al", 0.5167, 0.1217, 0.5281], ["O", 0.5074, 0.7486, 0.5785], ["Sc", 0.4892, 0.7003, 0.1877], ["Al", 0.4229, 0.1467, 0.2518], ["Al", 0.532, 0.0963, 0.7801], ["Al", 0.0483, 0.0193, 0.954], ["O", 0.2291, 0.3528, 0.6988], ["N", 0.0759, 0.1087, 0.1069], ["O", 0.352, 0.5918, 0.1956], ["Sc", 0.0685, 0.7443, 0.283], ["Al", 0.759, 0.3174, 0.0161], ["O", 0.8918, 0.7264, 0.2054], ["O", 0.938, 0.283, 0.2708], ["Al", 0.0535, 0.0935, 0.4941], ["O", 0.2253, 0.7217, 0.3983], ["N", 0.2843, 0.2092, 0.927], ["O", 0.1345, 0.3941, 0.9555], ["O", 0.2013, 0.957, 0.9752], ["O", 0.3414, 0.0142, 0.2409], ["Al", 0.6886, 0.5716, 0.8585], ["Sc", 0.2413, 0.8028, 0.052], ["O", 0.5804, 0.101, 0.2447], ["O", 0.6649, 0.6397, 0.1755], ["O", 0.7533, 0.3634, 0.6639], ["Sc", 0.5531, 0.874, 0.9515], ["O", 0.2293, 0.3805, 0.4651], ["O", 0.1743, 0.4203, 0.195], ["Sc", 0.9136, 0.746, 0.8078], ["Sc", 0.2359, 0.5295, 0.0593], ["Sc", 0.2567, 0.5418, 0.3444], ["O", 0.0692, 0.5645, 0.3668], ["O", 0.8192, 0.8712, 0.711], ["O", 0.0243, 0.7287, 0.6651], ["O", 0.7027, 0.2762, 0.4225], ["N", 0.698, 0.3414, 0.1675]]}, "structure_after_r2scan": {"lattice_angstrom": [[11.428, -0.051, -0.018], [-0.051, 11.201, 0.015], [-0.018, 0.015, 10.978]], "sites_fractional": [["O", 0.8434, 0.1311, 0.7344], ["O", 0.5175, 0.3834, 0.5738], ["Sc", 0.1737, 0.6389, 0.7738], ["O", 0.041, 0.9636, 0.5809], ["Al", 0.2913, 0.0503, 0.8836], ["Al", 0.7964, 0.9974, 0.8019], ["Al", 0.2958, 0.0319, 0.604], ["Al", 0.2827, 0.2428, 0.4145], ["O", 0.2532, 0.205, 0.2582], ["Sc", 0.3285, 0.7301, 0.5628], ["O", 0.8449, 0.7151, 0.9797], ["Al", 0.5999, 0.3382, 0.7065], ["Sc", 0.7965, 0.2013, 0.5699], ["O", 0.9386, 0.5043, 0.5618], ["Al", 0.7928, 0.3229, 0.3008], ["Sc", 0.7065, 0.9965, 0.3326], ["Al", 0.2917, 0.464, 0.5991], ["O", 0.4227, 0.8067, 0.0785], ["O", 0.9506, 0.7427, 0.4473], ["Al", 0.033, 0.6304, 0.5312], ["O", 0.2802, 0.6596, 0.9287], ["Al", 0.9382, 0.2144, 0.8235], ["O", 0.8106, 0.5966, 0.7617], ["Al", 0.6737, 0.4896, 0.2267], ["O", 0.4589, 0.2361, 0.107], ["O", 0.0719, 0.1493, 0.8516], ["Al", 0.8002, 0.5086, 0.6274], ["Sc", 0.3258, 0.8675, 0.3344], ["O", 0.5678, 0.9886, 0.4634], ["O", 0.7087, 0.5845, 0.5247], ["O", 0.0306, 0.619, 0.8913], ["O", 0.4294, 0.0873, 0.6535], ["O", 0.8955, 0.2825, 0.9585], ["Al", 0.1132, 0.8897, 0.7077], ["O", 0.3949, 0.4443, 0.9704], ["O", 0.9827, 0.2266, 0.5359], ["O", 0.1566, 0.5546, 0.6006], ["O", 0.4403, 0.0124, 0.8888], ["O", 0.3227, 0.9117, 0.5075], ["Al", 0.77, 0.028, 0.0589], ["Sc", 0.9467, 0.4562, 0.9064], ["Sc", 0.871, 0.8884, 0.5357], ["Sc", 0.0654, 0.3752, 0.5918], ["Sc", 0.8026, 0.668, 0.3769], ["N", 0.7266, 0.8252, 0.4112], ["O", 0.6947, 0.1639, 0.0132], ["O", 0.58, 0.5028, 0.7594], ["O", 0.7424, 0.453, 0.9384], ["Al", 0.5529, 0.3427, 0.4215], ["N", 0.6837, 0.8924, 0.0877], ["Sc", 0.1793, 0.2615, 0.0878], ["Al", 0.1692, 0.2875, 0.8341], ["Sc", 0.0012, 0.4567, 0.2436], ["O", 0.0598, 0.0662, 0.3403], ["O", 0.2228, 0.0101, 0.7393], ["O", 0.0341, 0.8879, 0.8469], ["O", 0.9396, 0.5026, 0.0834], ["O", 0.6221, 0.1762, 0.6397], ["Al", 0.4202, 0.2892, 0.9543], ["Al", 0.9742, 0.6559, 0.0564], ["O", 0.8203, 0.0486, 0.4699], ["Sc", 0.5397, 0.5679, 0.5746], ["O", 0.3503, 0.5705, 0.7105], ["Al", 0.9674, 0.1315, 0.2272], ["O", 0.8135, 0.4835, 0.309], ["O", 0.2152, 0.135, 0.5124], ["O", 0.8294, 0.0672, 0.2039], ["O", 0.5604, 0.4723, 0.3321], ["O", 0.0022, 0.348, 0.7613], ["Sc", 0.4349, 0.5824, 0.8679], ["O", 0.1724, 0.8835, 0.2253], ["N", 0.1206, 0.6741, 0.1228], ["O", 0.4796, 0.7814, 0.3431], ["Al", 0.7643, 0.7552, 0.1107], ["Al", 0.6072, 0.2076, 0.1358], ["O", 0.6464, 0.9938, 0.8286], ["O", 0.2354, 0.787, 0.7031], ["Al", 0.5741, 0.831, 0.4663], ["O", 0.372, 0.5578, 0.4871], ["O", 0.5855, 0.6853, 0.9131], ["N", 0.4441, 0.2168, 0.4069], ["O", 0.8786, 0.0154, 0.9444], ["O", 0.5282, 0.2571, 0.8351], ["Al", 0.181, 0.0456, 0.2245], ["Al", 0.5193, 0.1199, 0.5271], ["O", 0.5087, 0.746, 0.584], ["Sc", 0.4904, 0.6881, 0.1919], ["Al", 0.4243, 0.1459, 0.2484], ["Al", 0.5344, 0.097, 0.7825], ["Al", 0.051, 0.0194, 0.9526], ["O", 0.2238, 0.3511, 0.697], ["N", 0.0755, 0.1079, 0.1059], ["O", 0.3467, 0.5903, 0.195], ["Sc", 0.0693, 0.7476, 0.286], ["Al", 0.7585, 0.3166, 0.0113], ["O", 0.8942, 0.7255, 0.2041], ["O", 0.9372, 0.2817, 0.271], ["Al", 0.0609, 0.0964, 0.4975], ["O", 0.2269, 0.7226, 0.3978], ["N", 0.2824, 0.2102, 0.929], ["O", 0.1329, 0.3941, 0.9542], ["O", 0.204, 0.9585, 0.9785], ["O", 0.341, 0.0151, 0.2361], ["Al", 0.6871, 0.5746, 0.8583], ["Sc", 0.2438, 0.8027, 0.0542], ["O", 0.5789, 0.0983, 0.2416], ["O", 0.6684, 0.6393, 0.1773], ["O", 0.7523, 0.364, 0.6665], ["Sc", 0.5532, 0.8748, 0.9591], ["O", 0.2293, 0.3809, 0.4623], ["O", 0.1685, 0.421, 0.1976], ["Sc", 0.9152, 0.7479, 0.8076], ["Sc", 0.2294, 0.5305, 0.058], ["Sc", 0.2515, 0.5429, 0.3441], ["O", 0.0674, 0.5677, 0.3702], ["O", 0.822, 0.873, 0.7103], ["O", 0.0281, 0.7294, 0.6668], ["O", 0.7011, 0.2757, 0.4196], ["N", 0.6979, 0.3395, 0.1646]]}, "run_times": ["r²SCAN and HSE06 on the channel in our DFT code, 2 runs (3 to 12 atoms): 22 to 28 s each on 16 vCPUs (AMD EPYC, Intel Xeon).", "melt and quench of the film with PET-MAD, 16 runs (145 atoms): 1,000 to 2,717 s each on 4 vCPUs (AMD EPYC, Intel Xeon).", "relaxation of the sheet on the film with PET-MAD and D3, 16 runs (181 atoms): 473 to 828 s each on 4 vCPUs (AMD EPYC).", "r²SCAN+rVV10 relaxation of the stack in our DFT code, 16 runs (181 atoms): 80 to 136 s each on 16 vCPUs (AMD EPYC, Intel Xeon).", "melt, quench and vibrations of the glass with PET-MAD, on its energy's gradient, 6 runs (119 atoms): 4,737 to 4,885 s each on 4 vCPUs (AMD EPYC).", "r²SCAN relaxation of the glass in our DFT code, 6 runs (119 atoms): 87 to 179 s each on 16 vCPUs (AMD EPYC, Intel Xeon).", "levels of the glass in our DFT code, once with HSE06 and twice with dielectric-dependent PBE0, 6 runs (119 atoms): 239 to 469 s each on 16 vCPUs (AMD EPYC)."]}